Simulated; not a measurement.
{"step": "Ru(cod)(CO)3* → Ru(CO)3* + cod*", "covered_by": "NH*, 12 in the cell, or 7.5 a nm²", "abbreviations": {"cod": "1,5-cyclooctadiene, C8H12"}, "face": "Ru(0001)", "about": "Part of a network of reactions for the thermal atomic layer deposition of Ru on itself. The slab was cut from the crystal at rev-vdW-DF2's lattice (a = 2.711, c = 4.276 Å), and is 6.4 Å thick, with its lowest 50% of atoms held. In rev-vdW-DF2's tests of this slab with Cl, CO and an adatom, a finer k-mesh than the energies' moved an energy of adsorption by up to 0.01 eV (0.5%), a wider cell (where the site was the same) by 0.01 eV (0.6%), and more held layers by 0.07 eV (3.3%), where the percentages are of those energies' mean size.", "method": "Plane-wave PAW DFT in our DFT code. rev-vdW-DF2 made the structures and vibrations, from starts that learned potentials proposed, and r²SCAN+rVV10, optB88-vdW and RPBE are single points on those structures. optB88-vdW is close kin to rev-vdW-DF2, so their agreement shows little. RPBE has no dispersion, so it binds large fragments too weakly, to the slab and to each other. A star marks what is adsorbed. Energies are electronic, with no zero-point energy unless they say so. PET-MAD ran with D3 dispersion. The slab is Ru100, with its lowest 50 atoms held, in a cell of 1.59 nm² by 27.5 Å, with a dipole correction. Its k-mesh is 2×2 shifted for structures and 3×3 shifted for energies, which are extrapolated from a Gaussian smearing of 0.2 eV. Each energy had a search for lower electronic states. rev-vdW-DF2's also tested for a magnet, and the other methods have spin only where it found one. In a bond or a structure the slab's atoms are marked (s) and the layer's (l), and z is from the slab's highest atom under the layer alone. Atoms count as bonded within 1.22 times the sum of their covalent radii plus 0.1 Å, and hollows of different stacking aren't told apart. Wavenumbers are with the slab held still, so by the reduced mass the stretch of a bond to one of its atoms is too low, by up to about half where that atom is much the lighter. The layer is held still too, so the stretch of a heavy atom's bond to one of its light atoms can be several times too low. The layer's copies are spectators, and whatever the equation names is added to them. Every structure has that same count, which stay whole on the slab but are arranged anew, and its energy is taken against the layer alone, as its own search arranged it, which needn't be the lowest way. What is added can squeeze the spectators into the rest of a small cell, which can cost more than on a wide face at this coverage. Only a metal atom that is added, bare or in a complex, may bond to spectators, and not if one of its ligands is their like. Any other bond to one counts as another species, and so as another step. Whether such a layer would form, or last at a process's temperature, isn't tested here. Each reactant and product is at its lowest found, in a cell of its own with the whole layer. But Ru(cod)(CO)3* was sought by landing the free molecule, so a lower form may lie behind a barrier. A path may pass through such a form, and the values still count from the given one.", "the_layer_alone_in_rev-vdW-DF2": {"copies_by_their_bonds": {"N to 3 Ru": 12}}, "search": "The learned potential PET-MAD began 64 scans, tried tops in 144 further arrangements of the spectators, and refined the lowest. DFT tried 3 of its lowest paths, and a lower one may exist. Moves between sites, of the spectators too, are taken to be faster than the step.", "known_errors": ["Against 15 barriers of small molecules on Ru, Rh, Ir and NiAl, derived from measurements (three are those of functionals that match molecular beams, one of them RPBE), the mean absolute error was 0.41 eV (46% of the mean size) in rev-vdW-DF2, 0.50 (55%) in r²SCAN+rVV10, 0.35 (39%) in optB88-vdW and 0.16 (18%) in RPBE. On average rev-vdW-DF2 put the 7 from the gas 0.56 eV (77%) too low, the 5 splittings on the surface 0.29 eV (31%) too low and the 3 recombinations 0.28 eV (22%) too high. In rev-vdW-DF2, 29 differences between them of over 0.2 eV (0.87 on average) were 58% off, and 86% had the right sign. So rev-vdW-DF2 missed our pass mark (0.2 eV and 25%, with differences under 50% off and 85% right in sign). RPBE met it. Trends between faces are barely tested. No measured case had a halogen, a precursor or a large ligand, or was on Mo or a silicide.", "In all 26 whole reactions that were checked against tabulated enthalpies (of metal halides, carbonyls and RuO₄), all four methods put the way from the gaseous precursor to the film too far uphill, by a mean 1.6 to 1.9 eV a molecule (47% to 57% of the mean size). Their spread doesn't show this error, and how it's shared among the steps is unknown.", "That check is of clean faces. Among spectators only two values were checked, water's binding among O on Ru and CO's barrier to burning among O on Rh (with 0.44 of a layer, against the measured 0.5), and the mean absolute error was 0.18 eV (20% of the mean size) in rev-vdW-DF2, 0.33 (37%) in r²SCAN+rVV10, 0.18 (21%) in optB88-vdW and 0.27 (30%) in RPBE. These are too few for a pass.", "A lower arrangement may exist. A fragment that is no step's reactant has seldom had such a start.", "Of 161 random states and tops on covered faces, a search twice as long from another seed found one lower by over 0.1 eV for 29 (18%), by 1.12 eV at most, and only a higher one for 25. It found one for 1 of the 2 that had none.", "In 14 random cases with no spin in the narrower cells, VASP's r²SCAN+rVV10 gave the saddles' heights over their two ends within 0.008 eV of this program's on average (1.0% of their mean size), and 0.04 eV at worst."], "outcome": "On the lowest proposed path DFT couldn't converge this step's saddle, so the barrier is only an estimate, which may be too high or too low. The top is no stationary point: DFT relaxed it with its reacting coordinates held where PET-MAD's path was highest, and with springs on any other bond within the adsorbate that was about to part. Its distances from the slab were held too, as a first relaxation slid away from that point or was otherwise unsound. ", "entrance": "PET-MAD pressed the molecule through the layer onto the slab and lifted it off in several ways, and DFT relaxed only the highest point of the lowest one or two, with the height of its centre held and springs that keep its bonds from stretching far, which can raise it. A point whose layer then moved by over 0.8 Å is passed over, so the easiest way in may be lower. It lay 3.4 Å from the slab, and at -0.47 eV against the free molecule in rev-vdW-DF2. So no clear barrier over the gas was seen, but the potential may hide one further in.", "in_rev-vdW-DF2": {"apart": {"Ru(cod)(CO)3*": "Ru to 3 Ru; C to 3 Ru (×3); O to 1 Ru (×2)"}, "at_the_top": {"bonds_to_the_slab_Å": {"Ru1–Ru(s)": [2.51, 2.54, 2.86, 2.86], "C22–Ru(s)": [2.14, 2.14, 2.22], "O23–Ru(s)": [2.23], "C24–Ru(s)": [2.1, 2.45, 2.47], "O25–Ru(s)": [2.29], "C26–Ru(s)": [2.12, 2.29, 2.38], "O27–Ru(s)": [2.22]}, "own_bonds_Å": {"C2–C4": 1.34, "C4–C6": 1.51, "C6–C9": 1.54, "C9–C12": 1.5, "C12–C14": 1.34, "C14–C16": 1.51, "C2–C19": 1.5, "C16–C19": 1.54, "Ru1–C22": 1.99, "C22–O23": 1.26, "Ru1–C24": 2.03, "C24–O25": 1.24, "Ru1–C26": 2.07, "C26–O27": 1.24}, "bader_charge_e": -1.59, "bader_charges_e": {"Ru1": 0.45, "C2": -0.05, "C4": -0.04, "C6": 0.06, "C9": 0.05, "C12": -0.05, "C14": -0.03, "C16": 0.06, "C19": 0.05, "C22": 0.4, "O23": -1.08, "C24": 0.46, "O25": -1.11, "C26": 0.39, "O27": -1.1}, "work_function_eV": {"the_layer_alone": 3.21, "with_it": 3.36}, "wavenumbers_cm-1": "35i 8i 24 37 48 51 89 105 125 134 160 179 196 217 225 227 244 255 265 286 320 336 338 353 359 374 391 425 452 463 487 490 629 647 693 712 789 817 831 893 896 945 967 988 993 1002 1070 1080 1140 1178 1196 1223 1263 1270 1304 1309 1341 1349 1390 1392 1397 1409 1415 1437 1439 1474 1480 1652 1666 2888 2898 2910 2922 2950 2953 2988 3001 3015 3020 3027 3044", "to_the_nearest_spectators_Å": ["H13–H(l) 2.16", "H15–H(l) 2.26", "C24–N(l) 2.73"]}}, "notes": ["In RPBE the reactant lies above the free molecule at this structure, so barriers and rates from that state mean little there."], "doubts": ["Some of these results are doubtful; see the notes after them."], "notes_on_the_results": {"doubts": ["On PET-MAD 6 of 56 starts of Ru(cod)(CO)3* broke up, so it may split where it reaches the slab, as most of those starts put it in a ready hole in the layer. Its state is only the lowest that stayed whole.", "Ru(cod)(CO)3* on the clean face has a ligand that touches its Ru only by another atom than the usual C, which is 2.65 Å away.", "Ru(cod)(CO)3* on the clean face has a ligand that touches its Ru only by another atom than the usual C, which is 2.76 Å away."]}, "run_times": ["a search for a fragment's layers with the learned potential PET-MAD (162 atoms): 2,599 s on 16 vCPUs (AMD EPYC).", "anneals by molecular dynamics, and relaxations with a learned potential, and not DFT (124 atoms): 93 s on one shared H100.", "relaxations with a learned potential, and not DFT (124 atoms): 1 s on one shared H100.", "rev-vdW-DF2 relaxation of a slab in our DFT code, 4 runs (124 atoms): 105 to 121 s each on 16 vCPUs (AMD EPYC).", "rev-vdW-DF2 single point on a slab in our DFT code, with a search for lower electronic states, 3 runs (124 atoms): 66 to 900 s each on 16 vCPUs (AMD EPYC).", "a search for a fragment's poses with the learned potential PET-MAD (127 atoms): 1,693 s on 16 vCPUs (Intel Xeon).", "a search for a step's saddles with the learned potential PET-MAD, 2 runs (127 to 151 atoms): 4,880 to 9,789 s each on 16 vCPUs (AMD EPYC).", "a search for a fragment's poses among spectators with the learned potential PET-MAD (151 atoms): 1,841 s on 16 vCPUs (AMD EPYC).", "rev-vdW-DF2 search for a saddle and its ends in our DFT code, with the learned potential PET-MAD choosing the steps (151 atoms): 4,246 s on 16 vCPUs (AMD EPYC).", "r²SCAN+rVV10 single point on a slab in our DFT code, with a search for lower electronic states, 2 runs (124 to 151 atoms): 358 to 1,133 s each on 16 vCPUs (AMD EPYC, Intel Xeon).", "optB88-vdW single point on a slab in our DFT code, with a search for lower electronic states, 2 runs (124 to 151 atoms): 111 to 185 s each on 16 vCPUs (AMD EPYC).", "RPBE single point on a slab in our DFT code, with a search for lower electronic states, 2 runs (124 to 151 atoms): 78 to 124 s each on 16 vCPUs (AMD EPYC).", "rev-vdW-DF2 relaxation of a held top in our DFT code, with the learned potential PET-MAD choosing the steps (151 atoms): 257 s on 16 vCPUs (Intel Xeon).", "a run of our DFT code that needed more memory (151 atoms): 353 s on 16 vCPUs (AMD EPYC).", "rev-vdW-DF2 single point on a slab in our DFT code, with a search for lower electronic states (151 atoms): 477 s on 32 vCPUs (AMD EPYC).", "rev-vdW-DF2 force constants of an adsorbate by finite differences in our DFT code, 5 runs (151 atoms): 1,148 to 2,119 s each on 16 vCPUs (AMD EPYC, Intel Xeon)."]}